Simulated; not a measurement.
{"formula": "PtAg", "space_group": "Pmmn", "property": "electric field gradients and quadrupole couplings", "method": {"name": "r²SCAN", "program": "dft", "known_error": "In our tests on 74 crystals, 83 quadrupole couplings of various elements lay typically 10% from the measured ones, and within 25% four times in five, though small ones can be far off."}, "notes": ["Spin–orbit coupling is left out, which can move the gradients at and beside Pt. In our tests it moved some heavy elements' by next to nothing, and Bi's in Bi₂Se₃ by over half."], "caution": "Some of these results are doubtful; see the notes after them.", "values": {"sites": null}, "structure": {"origin_choice": 2, "cell": {"a": 2.802, "b": 4.747, "c": 4.871}, "sites": [["Pt", "2a", 0.25, 0.25, 0.0116], ["Ag", "2b", 0.25, 0.75, 0.4854]], "relaxed_in": "r²SCAN", "starting_structure": "a calculated one from the Alexandria database"}, "ground_state": {"method": "r²SCAN", "program": "dft", "energy_above_hull_meV_per_atom": 37, "magnetic_order": "none"}, "notes_on_the_results": {"notes": ["The gradients are for atoms at rest. Vzz is the tensor's principal value of largest size, in 10²¹ V/m², and η its asymmetry. None is given as a value, since a gradient at Pt didn't settle.", "The gradient at Pt didn't settle, since its Vzz of about −0.24 changes by 0.07 on a coarser mesh of k-points.", "Vzz at other sites: Ag −5.16.", "At another element's site that isn't called unsure, a coarser mesh of k-points may change the gradient by up to a quarter, or by 0.04 × 10²¹ V/m² where it is small.", "The remaining notes are on the crystal's structure and ground state.", "The crystal lies 37 meV per atom above another structure of this formula, one from the Materials Project in space group R-3m."]}, "run_times": {"this_property": ["r²SCAN single point with electric field gradients, 2 runs (4 atoms, 800 eV cutoff): 33 s (6,048 k-points) and 49 s (15,232 k-points) on 16 vCPUs (Intel Xeon)."]}}